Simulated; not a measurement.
{"formula": "La2Rh3Zn", "space_group": "R-3m", "property": "relaxed structure and formation energy", "method": {"name": "r²SCAN", "program": "dft", "known_error": "On alloys and other crystals with few anions or none in our tests, it missed measured formation enthalpies by 0.05 eV per atom and volumes by 1.5% on average. Its competing phases and elements may have used any of our builds. Put on one zero, their energies agreed within 0.13 meV per atom in nine of ten, but about one magnetic run in fifty ended in another state."}, "notes": ["A learned potential took the relaxation's first steps, and DFT finished it. No distortion of lower symmetry was looked for, except any that an order of spins or orbitals brings, so the crystal may be unstable against one.", "The hull is built from a list of measured and predicted phases of these elements, in the same method. Most of those were relaxed by a learned potential and then loosely by DFT, which in a few left the potential's cell as it was.", "In our tests the cohesive energies of 22 transition metals missed by 0.4 eV per atom on average, and a compound carries its elements' errors in proportion.", "The states at the Fermi level are averaged over about 0.1 eV.", "The formation energy is relative to double hcp La, fcc Rh and hcp Zn."], "caution": "Some of these results are doubtful; see the notes after them.", "values": {"formation_energy_eV_per_atom": -0.743, "energy_above_hull_meV_per_atom": 0, "cohesive_energy_eV_per_atom": 5.02, "band_gap_eV": 0.0, "states_at_fermi_level_per_eV_per_atom": 0.49, "unenhanced_sommerfeld_coefficient_mJ_per_K2_per_mol_of_atoms": 1.15, "density_g_per_cm3": 9.54, "volume_Å3_per_atom": 18.92, "magnetic_order": "none", "dimensions_of_bonding": 3, "is_polar": false, "nearest_neighbours_Å": {"Rh–Zn": 2.59, "La–Rh": 2.89}, "neighbours": {"La": "9 Rh (3 at 2.89 and 6 at 3.29 Å), 4 La (1 at 3.23 and 3 at 3.40 Å) and 3 Zn at 3.33 Å", "Rh": "2 Zn at 2.59 Å (180° apart), 4 Rh at 2.87 Å and 6 La (2 at 2.89 and 4 at 3.29 Å) [icosahedron]", "Zn": "6 Rh at 2.59 Å and 6 La at 3.33 Å [icosahedron]"}, "lowest_mixture_of_other_formulas": [{"formula": "LaRh", "space_group": "P6_3/mmc", "share_of_atoms": 0.333, "formation_energy_eV_per_atom": -0.812, "structure_is_from": "Alexandria"}, {"formula": "LaRh2", "space_group": "Fd-3m", "share_of_atoms": 0.333, "formation_energy_eV_per_atom": -0.731, "structure_is_from": "the Materials Project"}, {"formula": "LaRh2Zn3", "space_group": "P6/mmm", "share_of_atoms": 0.333, "formation_energy_eV_per_atom": -0.65, "structure_is_from": "our own calculations"}], "energy_above_that_mixture_meV_per_atom": -13}, "structure": {"cell": {"a": 5.735, "c": 11.954}, "sites": [["La", "6c", 0, 0, 0.3651], ["Rh", "9d", 0.5, 0, 0.5], ["Zn", "3a", 0, 0, 0]], "relaxed_in": "r²SCAN", "before_relaxation": {"source": "a guess, made by putting other elements into another crystal's structure, and relaxing or resizing it with learned potentials", "space_group": "R-3m", "cell": {"a": 5.714, "c": 12.02}, "sites": [["La", "6c", 0, 0, 0.3642], ["Rh", "9d", 0.5, 0, 0.5], ["Zn", "3a", 0, 0, 0]]}}, "notes_on_the_results": {"notes": ["Learned potentials relaxed some other structures of this formula and put them higher, and DFT didn't calculate them, so one may still be lower. The nearest is in space group P6_3/mmc, and is estimated to lie about 45 meV per atom higher.", "The relaxed crystal is itself among the listed phases, one built by analogy with a form of La₂Rh₃Pt.", "No lower state came from starting with parallel spins."]}, "run_times": {"relaxation_and_ground_state": ["The learned potential PET-MAD, first guess at the structure, which DFT may not use (6 atoms): 15 s on 4 vCPUs (AMD EPYC).", "r²SCAN single point, 5 runs (6 atoms): from 6 s (7×7×7 k-mesh, light settings) to 17 s (10×10×10 k-mesh) on 4 vCPUs (AMD EPYC), summing to 50 s.", "r²SCAN relaxation (6 atoms, 7×7×7 k-mesh, 6 steps): 14 s on 4 vCPUs (AMD EPYC).", "r²SCAN single point with band energies (6 atoms, 500 k-points, bands at 247 k-points): 17 s on 4 vCPUs (AMD EPYC).", "Together these used 6.4 vCPU-minutes."]}}